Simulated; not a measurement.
{"formula": "LiGeS2", "space_group": "P-1", "property": "relaxed structure and formation energy", "method": {"name": "r²SCAN", "program": "dft", "known_error": "On compounds other than oxides and halides in our tests, it missed measured formation enthalpies by 0.06 eV per atom and volumes by 1.6% on average. Its competing phases and elements may have used any of our builds. Put on one zero, their energies agreed within 0.13 meV per atom in nine of ten, but about one magnetic run in fifty ended in another state."}, "notes": ["A learned potential took the relaxation's first steps, and DFT finished it. No distortion of lower symmetry was looked for, except any that an order of spins or orbitals brings, so the crystal may be unstable against one.", "The hull is built from a list of measured and predicted phases of these elements, in the same method. Most of those were relaxed by a learned potential and then loosely by DFT, which in a few left the potential's cell as it was.", "A label such as Li1 counts that element's sites, in the structure's order.", "The formation energy is relative to bcc Li, diamond Ge and orthorhombic S₈.", "Our list of phases has no other structure of this formula, so none was compared.", "The gap in r²SCAN is typically 20 to 30% too narrow, by our tests."], "structure": {"cell": {"a": 6.642, "b": 8.523, "c": 10.348, "alpha": 72.71, "beta": 75.08, "gamma": 66.81}, "sites": [["Li", "1a", 0, 0, 0], ["Li", "1f", 0.5, 0, 0.5], ["Li", "2i", 0.007, 0.649, 0.3093], ["Li", "2i", 0.4741, 0.3096, 0.1758], ["Ge", "2i", 0.0441, 0.0186, 0.2964], ["Ge", "2i", 0.0568, 0.7408, 0.5964], ["Ge", "2i", 0.067, 0.6201, 0.946], ["S", "2i", 0.2204, 0.3259, 0.4131], ["S", "2i", 0.2339, 0.1339, 0.0992], ["S", "2i", 0.2357, 0.0185, 0.7447], ["S", "2i", 0.2545, 0.6621, 0.0666], ["S", "2i", 0.2759, 0.5396, 0.7473], ["S", "2i", 0.2906, 0.7698, 0.3955]], "relaxed_in": "r²SCAN", "before_relaxation": {"source": "a guess, made by putting other elements into another crystal's structure, and relaxing or resizing it with learned potentials", "space_group": "P-1", "cell": {"a": 6.608, "b": 8.48, "c": 10.346, "alpha": 72.7, "beta": 74.66, "gamma": 67.48}, "sites": [["Li", "1a", 0, 0, 0], ["Li", "1f", 0.5, 0, 0.5], ["Li", "2i", 0.0061, 0.6463, 0.3041], ["Li", "2i", 0.4693, 0.3019, 0.172], ["Ge", "2i", 0.0419, 0.0173, 0.2964], ["Ge", "2i", 0.0543, 0.7397, 0.596], ["Ge", "2i", 0.0681, 0.621, 0.9441], ["S", "2i", 0.2268, 0.3274, 0.4094], ["S", "2i", 0.2337, 0.1367, 0.0993], ["S", "2i", 0.2387, 0.022, 0.7437], ["S", "2i", 0.255, 0.6666, 0.0632], ["S", "2i", 0.2723, 0.5379, 0.745], ["S", "2i", 0.2887, 0.7708, 0.3936]]}}, "values": {"formation_energy_eV_per_atom": -0.817, "energy_above_hull_meV_per_atom": 31, "cohesive_energy_eV_per_atom": 3.66, "band_gap_eV": 2.35, "gap_is_direct": false, "least_direct_gap_eV": 2.37, "density_g_per_cm3": 2.82, "volume_Å3_per_atom": 21.15, "magnetic_order": "none", "dimensions_of_bonding": 3, "is_polar": false, "nearest_neighbours_Å": {"Ge–S": 2.16, "Li–S": 2.59}, "neighbours": {"Li1": "6 S (2 at 2.69, 2 at 2.70 and 2 at 2.77 Å) [LiS₆ octahedron, angles 83 to 97°]", "Li2": "4 S (2 at 2.69 and 2 at 2.70 Å) [LiS₄ square, angles 85 to 95°]", "Li3": "6 S at 2.59 to 3.16 Å [LiS₆ octahedron, uneven bonds, angles 79 to 104°]", "Li4": "6 S at 2.60 to 2.94 Å [LiS₆ octahedron, uneven bonds, angles 81 to 102°]", "Ge1, Ge2 and Ge3": "3 S at 2.16 to 2.29 Å and 1 Ge at 2.40 to 2.41 Å [GeS₃, with angles of 105 to 114°]", "S1, S3 and S4": "1 Ge at 2.16 to 2.17 Å and 4 Li at 2.59 to 2.91 Å", "S2 and S5": "2 Ge at 2.26 to 2.29 Å (93 to 99° apart) and 2 Li at 2.77 to 3.16 Å", "S6": "2 Ge at 2.25 and 2.27 Å (94° apart) and 1 Li at 2.89 Å"}, "shortest_distances_of_other_pairs_Å": {"Li–Ge": 3.2, "Li–Li": 3.59}, "lowest_mixture_of_other_formulas": [{"formula": "Li2GeS3", "space_group": "Cmc2_1", "share_of_atoms": 0.75, "formation_energy_eV_per_atom": -1.029, "structure_is_by_analogy": true}, {"formula": "GeS2", "space_group": "P2_1/c", "share_of_atoms": 0.188, "formation_energy_eV_per_atom": -0.402, "structure_is_from": "the Materials Project"}, {"formula": "Ge", "share_of_atoms": 0.062}], "energy_above_that_mixture_meV_per_atom": 31}, "notes_on_the_results": {"notes": ["Through its 4 to 6 S, each Li shares edges with 4 Li and 0 to 4 Ge, and corners with 4 to 6 Li (Li–S–Li 170 to 175°) and 0 to 6 Ge. Through their 3 S, Ge1 and Ge2 each share edges with 2 Li, and corners with 3 Li and 2 Ge (Ge–S–Ge 93 to 99°). Through its 3 S, Ge3 shares edges with 2 Li, and corners with 4 Li and 2 Ge (Ge–S–Ge 93 to 99°).", "No moments survive from a start with parallel spins.", "The band gap is indirect, from Γ to the zone-boundary point k = (0, 0.5, 0.5). The least direct gap lies at the zone-boundary point k = (0, 0.5, 0.5). Here k is in the reciprocal axes of the conventional cell."]}, "run_times": {"relaxation_and_ground_state": ["The learned potential PET-MAD, first guess at the structure, which DFT may not use (24 atoms): 13 s on 4 vCPUs (Intel Xeon).", "r²SCAN single point, 2 runs (24 atoms): 13 s (90 k-points) and 14 s (18 k-points, spin-polarised) on 16 vCPUs (Intel Xeon).", "r²SCAN relaxation (24 atoms, 18 k-points, 7 steps): 10 s on 16 vCPUs (Intel Xeon).", "r²SCAN single point with band energies, 4 runs (24 atoms, 18 k-points): from 6 s (bands at 15 k-points) to 19 s (bands at 61 k-points) on 16 vCPUs (Intel Xeon), summing to 50 s.", "Together these used 24 vCPU-minutes."]}}